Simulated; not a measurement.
{"formula": "CsNbSe3", "space_group": "Cmc2_1", "property": "spin–orbit splittings at the band edges", "method": {"name": "r²SCAN with spin–orbit coupling", "program": "dft", "known_error": "In our tests on 11 semiconductors with no atom heavier than tellurium, r²SCAN's split-off energies were typically 5% under the measured ones (in Carrier and Wei, arXiv:cond-mat/0403409), while its gaps are usually too narrow, and its spin splittings have had only one test against measurement (Sakano et al., arXiv:1205.3005)."}, "notes": ["The bands, and so the gap, were made self-consistent with spin–orbit coupling, with no atom moved.", "Coordinates of k are in the reciprocal axes of the conventional cell."], "caution": "Some of these results are doubtful; see the notes after them.", "values": {"r²SCAN_gap_without_the_coupling_eV": 0.17, "r²SCAN_gap_with_the_coupling_eV": 0.18, "valence_top_at": "Γ", "conduction_bottom_at": "near k = (0, 0.17, 0)", "valence_spin_splitting_meV": 0, "valence_spin_splitting_coefficient_α_eV_Å": "under 0.05", "conduction_spin_splitting_meV": 15, "conduction_spin_splitting_coefficient_α_eV_Å": 0.11}, "structure": {"cell": {"a": 7.546, "b": 12.975, "c": 6.169}, "sites": [["Cs", "4a", 0, 0.1584, 0], ["Nb", "4a", 0, 0.4718, 0.22], ["Se", "4a", 0, 0.3457, 0.5256], ["Se", "8b", 0.2398, 0.4131, 0.9928]], "relaxed_in": "r²SCAN+rVV10", "starting_structure": "a calculated one from the Alexandria database"}, "ground_state": {"method": "r²SCAN+rVV10", "program": "dft", "energy_above_hull_meV_per_atom": 0, "magnetic_order": "none"}, "notes_on_the_results": {"notes": ["r²SCAN's gap with the coupling, 0.18 eV, is well under HSE06's with spin–orbit coupling, 0.53, which can make the spin splittings many times too large.", "Without the coupling, neither edge is a threefold level that lies clear of the other bands, so no split-off energy is given.", "Spins at the valence edge: the band's two branches lie within 1 meV of each other. Near Γ they have no splitting that is linear in k, or one with a coefficient under 0.05 eV Å. The fit gives about 0.027, which is too small to be resolved here.", "Spins at the conduction edge: the band's two branches lie 15 meV apart. The edge lies 0.081 Å⁻¹ from Γ, where time reversal makes them meet, and 2.5 meV lower than the band there. Near Γ they part by 2αk, with a linear coefficient α of 0.11 eV Å across [0 0 1] and next to nothing along it. The spins circle round the point at right angles to k, in Rashba's pattern. Their component along any one axis makes up at most 57% of their squared length, with each direction of k weighted by its splitting squared. Rashba's pattern makes up 100% of the spins' squared length, with the same weights.", "The remaining notes are on the crystal's structure and ground state.", "In r²SCAN+rVV10, a gap as narrow as this crystal's is often half the real one, or less."]}, "run_times": {"this_property": ["r²SCAN single point, 2 runs (10 atoms): 8 s (36 k-points) and 28 s (120 k-points) on 4 vCPUs.", "r²SCAN single point with band energies (10 atoms, 80 k-points, bands at 84 k-points): 14 s on 16 vCPUs (Intel Xeon).", "r²SCAN single point with band energies (10 atoms, 80 k-points, bands at 4 k-points): 14 s on 4 vCPUs (Intel Xeon).", "r²SCAN+SOC single point with band energies (10 atoms, 75 k-points, with a search for the band edges over many further k-points): 47 s on 16 vCPUs (AMD EPYC).", "Together these used 20 vCPU-minutes."]}}